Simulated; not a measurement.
{"formula": "Y2AlTe", "space_group": "Cmcm", "property": "orbital make-up of the electronic states", "method": {"name": "r²SCAN+rVV10, with Löwdin's projections of the states", "program": "our DFT code", "known_error": "In our tests on 61 crystals, our DFT code and VASP agreed within 0.05 eV on a centre and 1 point on a share nine times in ten, but another choice of orbitals often changes a share by 10 to 60% of itself, and typically moves a centre by 0.1 eV, or by 0.3 for an early metal's d and 0.7 for a metal's p."}, "notes": ["Our DFT code projects the states on free atoms' orbitals, made orthogonal by Löwdin's method, and our own script averages over energy, so counts and shares are approximate.", "A shell's centre is the mean energy of the middle 80% of its filled states, over all its element's atoms, and its marks are the means around their 10% and 90% points. Its count includes its share of the bonds, so a formally empty shell has one too.", "Energies are from the Fermi level, and states are counted down to −17 eV. A shell may have gaps between its marks, so its centre is a mean and needn't be a level. Weight in a distant band can pull a mark far out, and the centre too.", "Densities of states are of both spins, and are converged to about 5%, except beside narrow peaks and in dips. Those at the Fermi level are averaged over about 0.1 eV, so beside a steep edge they take in its tail.", "The rest of the states lies in shells that aren't named, such as most elements' outer s, or in no orbital, as between the atoms. Most metals' empty p shells aren't projected on, so their neighbours' counts and shares take in part of that weight.", "The d shell of Y is wide enough to take in part of the neighbours' states, so its weight in the filled states and at the Fermi level can be too high.", "These states are calculated without spin–orbit coupling, which would split Te 5p."], "structure": {"cell": {"a": 4.405, "b": 23.359, "c": 4.199}, "sites": [["Y", "4c", 0, 0.0629, 0.25], ["Y", "4c", 0, 0.331, 0.25], ["Al", "4c", 0, 0.4633, 0.25], ["Te", "4c", 0, 0.1943, 0.25]], "relaxed_in": "r²SCAN+rVV10", "starting_structure": "a calculated one from the Alexandria database"}, "values": {"filled_shells": {"Y 4d": {"electrons_per_atom": 2.1, "centre_eV": -2.16, "lower_mark_eV": -6.5, "upper_mark_eV": -0.2}, "Al 3p": {"electrons_per_atom": 2.4, "centre_eV": -1.73, "lower_mark_eV": -4.8, "upper_mark_eV": -0.5}, "Te 5s": {"electrons_per_atom": 1.6, "centre_eV": -12.41, "lower_mark_eV": -12.9, "upper_mark_eV": -11.8}, "Te 5p": {"electrons_per_atom": 4.5, "centre_eV": -4.08, "lower_mark_eV": -5.4, "upper_mark_eV": -2.8}}, "states_at_the_fermi_level_per_eV_per_atom": 0.6, "mean_states_per_eV_per_atom_in_ranges_from_the_fermi_level": {"−1.5 to 0 eV": 0.62, "−0.3 to 0 eV": 0.61, "0 to 0.3 eV": 0.51, "0 to 1.5 eV": 0.58}, "shares_at_the_fermi_level_percent": {"Y 4d": 78, "Al 3p": 12, "Te 5p": 4, "the rest": 6}, "states_at_the_fermi_level_per_eV_per_atom_of_its_element": {"Y 4d": 0.94, "Al 3p": 0.3, "Te 5s": 0.005, "Te 5p": 0.091}}, "ground_state": {"method": "r²SCAN+rVV10", "program": "our DFT code", "energy_above_hull_meV_per_atom": 0, "magnetic_order": "none"}, "notes_on_the_results": {"notes": ["Within 1.5 eV of the Fermi level the density of states, per eV and atom and averaged over about 0.1 eV, is highest (0.93) at −1.05 eV. It stays above half of that from −1.28 to +0.23 eV. Within 1.5 eV of the Fermi level it is lowest (0.34) at −1.35 eV."]}, "run_times": {"this_property": ["Our DFT code, r²SCAN+rVV10 single point with density of states (8 atoms, 576 k-points, 3,600-point k-mesh for the density of states): 42 s on 16 vCPUs (AMD EPYC)."]}}